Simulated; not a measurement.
{"formula": "CuFeTeO6", "space_group": "P4_2nm", "property": "piezoelectric response", "method": {"name": "r²SCAN+U (U = 2.5 eV on Fe), from the Berry phases and stresses of strained cells, the Born charges and the vibrations at Γ, at 0 K, with those charges from Berry phases, and with the electronic permittivity in HSE06, in its magnetic order", "program": "dft", "known_error": "In our tests of r²SCAN on three crystals like wurtzite, d₃₃ was 2 to 20% from the measured one, and a soft crystal's coefficients, or those whose electrons' and atoms' parts largely cancel, can be much further off; none of those tests was on a magnet."}, "notes": ["Perturbation theory here doesn't take r²SCAN with spin, so the electronic permittivity, on which k² and g rest in part, is HSE06's. In our tests HSE06's electronic permittivity was 5% below the measured one in MnO, and 7 to 25% below PBEsol+U's in four oxides.", "The coefficients are the independent ones of one domain, in Voigt's notation, with x along a and y in the plane of a and b. e is for a held strain, and d for a free crystal. Both change sign in the inverted crystal.", "The values leave out spin–orbit coupling.", "The remaining notes are on the crystal's structure and ground state.", "r²SCAN binds monovalent Cu in oxides too weakly against divalent Cu and the metal, by about 0.1 eV for each Cu atom in our test against measurement. So it makes Cu₂O unstable against CuO and Cu, though the real one is stable.", "r²SCAN+U can choose the wrong magnetic order, or give one to a crystal that really has none."], "caution": "Some of these results are doubtful; see the notes after them.", "structure": {"cell": {"a": 4.572, "c": 9.062}, "sites": [["Cu", "2a", 0, 0, 0], ["Fe", "2a", 0, 0, 0.3312], ["Te", "2a", 0, 0, 0.666], ["O", "4c", 0.1938, 0.1938, 0.5034], ["O", "4c", 0.1919, 0.1919, 0.8294], ["O", "4c", 0.2005, 0.2005, 0.1662]], "relaxed_in": "r²SCAN+U (U = 2.5 eV on Fe)", "starting_structure": "a calculated one from the Alexandria database"}, "values": {"largest_longitudinal_e_C_per_m2": 0.15, "largest_longitudinal_d_pC_per_N": 0.8, "largest_shear_d_pC_per_N": 2.1, "size_of_hydrostatic_d_pC_per_N": 0.2, "largest_longitudinal_g_mV_m_per_N": 5.2, "largest_thickness_coupling_k2_percent": 0.1, "largest_shear_thickness_coupling_k2_percent": 0.3, "largest_clamped_film_e31f_C_per_m2": 0.29, "largest_harvesting_figure_GPa": 0.56, "e_C_per_m2": {"e15": -0.22, "e31": 0.01, "e33": 0.13}, "d_pC_per_N": {"d15": -2.1, "d31": -0.1, "d33": 0.4}, "elastic_constants_GPa": {"C11": 252, "C12": 166, "C13": 138, "C33": 406, "C44": 105, "C66": 174}}, "ground_state": {"method": "r²SCAN+U", "program": "dft", "energy_above_hull_meV_per_atom": 2, "magnetic_order": "ferrimagnetic"}, "notes_on_the_results": {"notes": ["The longitudinal e is largest in size along any direction 60° from c, at −0.15 C/m². Of that, +0.15 comes from the electrons with the atoms held, and −0.30 from the atoms' shifts, to which the vibration at 559 cm⁻¹ (96% O, by kinetic energy) gives −0.30.", "A plate's most nearly longitudinal thickness vibration has a coupling k² of up to 0.1%, with the plate's normal along (x, y, z) = (0.90, 0.00, 0.43). Along it, the static permittivity with the cell held is 17.2, and the stiffness against stretching is 286 GPa. A shear thickness vibration's k² is up to 0.3%, with the normal along any direction normal to c. Its motion is along (x, y, z) = (0.00, 0.00, 1.00) if the normal lies along x, with an e of 0.22 C/m² in size and a stiffness at zero field of 105 GPa. The static permittivity along that normal is 17.3.", "In a film that its substrate holds in the plane, the transverse coefficient e₃₁,f, which is the charge on its faces for a stretch in the plane, is up to 0.29 C/m² in size, with the film's normal along (x, y, z) = (0.85, 0.00, 0.52). With that normal, e₃₁,f is +0.29 C/m² for a stretch along (x, y, z) = (−0.52, 0.00, 0.85), against +0.07 for one across that. Of the +0.29, −0.19 comes from the electrons with the atoms held, and +0.48 from the atoms' shifts, to which the vibration at 559 cm⁻¹ (96% O, by kinetic energy) gives +0.45. The harvesting figure e₃₁,f²/ε is up to 0.56 GPa, with the normal along (x, y, z) = (0.60, 0.60, 0.54), where the film's relative permittivity is 17.1.", "In size, the largest longitudinal d is 0.8 pC/N, along any direction 58° from c. The largest voltage coefficient g of a plate with electrodes on its faces, which is d over the free crystal's permittivity, both along its normal, is 5.2 mV m/N, along any direction 57° from c. The largest shear coefficient of any cut is 2.1 pC/N in size, with the field along any direction normal to c, and the shear in a plane that contains the field. The hydrostatic coefficient, which is the polarisation that an equal pressure on all sides gives, is 0.2 pC/N in size. For a field along the polar axis, in whichever sense gives the larger result, the least of the three principal strain coefficients is −0.1 pC/N. That is no further from zero than its error of 0.8 pC/N, so its sign isn't settled.", "A comparison in PBEsol, with a U of 7 eV on Cu and 3.5 eV on Fe, on the crystal relaxed again, gave no result. In PBEsol+U the crystal has no gap, so it screens a steady field completely. That relaxation, and any run in PBEsol with phonons or Berry phases, count in this record's times, but not in its values.", "The remaining notes are on the crystal's structure and ground state.", "The crystal has moments on Cu, which has no U, and in our tests on such compounds the gap in r²SCAN+U was typically a third of HSE06's."]}, "run_times": {"this_property": ["r²SCAN+U finite-difference Γ-point phonons with their ground state (18 atoms, 192 k-points, spin-polarised): 5.4 min on 16 vCPUs (AMD EPYC).", "r²SCAN+U single point with Berry-phase polarisation, 27 runs (18 atoms, spin-polarised): from 16 s (256 k-points) to 71 s (500 k-points) on 16 vCPUs, summing to 18 min.", "HSE06 single point (18 atoms, 75 k-points, spin-polarised): 60 s on 16 vCPUs (AMD EPYC).", "HSE06 DFPT permittivity and Born charges with their ground state (18 atoms, 75 k-points, further k-points of its own for the field's response, spin-polarised): 4.9 min on 32 vCPUs (AMD EPYC).", "PBEsol+U single point, 4 runs (18 atoms, spin-polarised): from 15 s (32 k-points, light settings) to 25 s (75 k-points) on 4 vCPUs (AMD EPYC), summing to 75 s.", "PBEsol+U single point (18 atoms, 486 k-points, spin-polarised): 23 s on 16 vCPUs (AMD EPYC).", "PBEsol+U search for the lowest filling of the orbitals, 2 runs (18 atoms, spin-polarised, light settings): 12 s (16 k-points) and 18 s (18 k-points) on 4 vCPUs (AMD EPYC).", "PBEsol+U relaxation, 2 runs (18 atoms, spin-polarised): 14 s (192 k-points, 2 steps) and 16 s (100 k-points, 7 steps) on 16 vCPUs (AMD EPYC).", "PBEsol+U single point with band energies, 4 runs (18 atoms, 486 k-points, spin-polarised): from 16 s (bands at 10 k-points) to 56 s (bands at 367 k-points) on 16 vCPUs (AMD EPYC), summing to 2.1 min.", "Together these used 10 vCPU-hours."]}}